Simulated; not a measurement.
{"formula": "Sr6CaSn3N2", "space_group": "Cmmm", "property": "plasma frequency and Fermi velocity", "method": {"name": "r²SCAN", "program": "The DFT code and BoltzTraP2 26.3.1", "known_error": "In our tests on 28 metals, its plasma frequencies missed the measured ones by 13% in the median and were mostly too high, most of all in the magnets Fe and FeSn, at 1.7 and 2.6 times the measured."}, "notes": ["BoltzTraP2 interpolated the bands from 797 irreducible k-points. The sums over the Fermi surface are at 300 K, without spin–orbit coupling. The plasma frequency is Drude's, unscreened. All electrons are taken to have one mean free path λ, which isn't calculated. Correlations that make electrons heavier are left out."], "caution": "Some of these results are doubtful; see the notes after them.", "structure": {"cell": {"a": 5.169, "b": 25.008, "c": 5.281}, "sites": [["Sr", "4i", 0, 0.1974, 0], ["Sr", "4i", 0, 0.4054, 0], ["Sr", "4j", 0, 0.0937, 0.5], ["Ca", "2a", 0, 0, 0], ["Sn", "2c", 0.5, 0, 0.5], ["Sn", "4j", 0, 0.2894, 0.5], ["N", "4i", 0, 0.1, 0]], "relaxed_in": "r²SCAN", "starting_structure": "a calculated one from the Open Quantum Materials Database"}, "values": {"plasma_frequency_eV": 1.45, "rms_fermi_velocity_1e5_m_per_s": 4.8, "resistivity_times_mean_free_path_1e-16_ohm_m2": 117, "lowest_plasma_frequency_eV": 0.54, "highest_plasma_frequency_eV": 1.96, "resistivity_times_mean_free_path_along_best_axis_1e-16_ohm_m2": 65.1, "resistivity_times_mean_free_path_along_worst_axis_1e-16_ohm_m2": 633}, "ground_state": {"method": "r²SCAN", "program": "dft", "energy_above_hull_meV_per_atom": 8, "magnetic_order": "none"}, "notes_on_the_results": {"notes": ["The plasma frequency is 1.96 eV along a, 1.48 along c and 0.54 along b, with a root mean square of 1.45. On their own k-mesh, these sums have 0.10 states per eV and atom at the Fermi level.", "The resistivity times λ is 65.1 × 10⁻¹⁶ Ω m² along a, 115 along c and 633 along b, with a harmonic mean of 117.", "In this method it has few carriers, whose number rests on a slight overlap of the bands, so these figures are only rough."]}, "run_times": {"this_property": ["r²SCAN single point with band energies, 7 runs (12 atoms, 160 k-points): from 13 s (bands at 56 k-points) to 50 s (bands at 797 k-points) on 16 vCPUs (AMD EPYC), summing to 3.0 min.", "BoltzTraP2, band interpolation and Boltzmann transport, 4 runs (12 atoms, 4 bands): from 2 s (56 irreducible k-points) to 5 s (797 irreducible k-points) on 4 vCPUs (AMD EPYC), summing to 14 s.", "Together these used 48 vCPU-minutes."]}}